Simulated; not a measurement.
{"formula": "Bi2Ge3O9", "space_group": "P6_3/m", "property": "thermal expansion", "method": {"name": "the quasi-harmonic approximation to first order (Grüneisen's relation), by finite displacements in r²SCAN", "program": "The DFT code for the forces and stresses, with our own scripts for the phonons and their sums", "known_error": "In our test of r²SCAN on 31 insulators without moments, mostly simple and all bonded in three dimensions, the mean coefficient near 300 K was typically 9% from the measured one, and nine in ten were within 20%, while the seven whose axes were compared, all uniaxial, were typically 1 × 10⁻⁶/K off along an axis and 4 at worst, which a crystal that expands more may exceed."}, "notes": ["The phonons are frozen waves at 2 special wavevectors, in supercells of up to 112 atoms, with the crystal pulled and pushed by up to 0.8%.", "The modes and the stiffness are kept as at 0 K, so above 300 K a real crystal's coefficient usually rises further than these do.", "The full quasi-harmonic approximation, which lets the crystal soften as it swells and here, as a simplification, takes each frequency as a straight line in the strain, tends to overshoot in insulators.", "The listed modes are at the volume of 0 K, and their Grüneisen parameters are for pressure from all sides. A single mode's is less sure than a group's, above all at a low frequency.", "Left out are defects, melting and other changes of phase, and any anharmonicity beyond the modes' shift with strain.", "A mean coefficient is over the directions, and at one temperature unless a range is named. The bulk moduli are Reuss's bound. Those at 0 and 300 K are the static lattice's at those temperatures' volumes, so they have only the softening that comes from swelling. The modes are grouped by frequency, and their Grüneisen parameters are weighted by heat capacity. Those, the thermal pressures and any compliances are at the volume of 0 K with zero-point motion, and the mean coefficient is the thermal pressure over three times the modulus there.", "Wavevectors q are in the reciprocal axes of the conventional cell.", "The vibrations are calculated without spin–orbit coupling, which can shift them with such heavy atoms.", "The remaining notes are on the crystal's structure and ground state.", "With spin–orbit coupling a gap in r²SCAN is usually too narrow, so it needn't be nearer the real one than the gap without."], "values": {"mean_linear_expansion_at_300_K_1e-6_per_K": 4.5, "expansion_by_axis_at_300_K_1e-6_per_K": {"a": 8.0, "b": 8.0, "c": -2.5}, "thermal_pressure_by_axis_at_300_K_MPa_per_K": {"a": 0.91, "b": 0.91, "c": 0.28}, "compliances_at_0_K_per_TPa": {"S11 + S12": 9.93, "S13": -3.83, "S33": 16.3}, "mean_linear_expansion_by_temperature_1e-6_per_K": {"100 K": 2.5, "200 K": 3.7, "300 K": 4.5, "400 K": 5.0, "500 K": 5.3, "700 K": 5.6, "1000 K": 5.9, "1300 K": 5.9}, "mean_linear_expansion_from_300_to_1000_K_1e-6_per_K": 5.5, "fully_quasi_harmonic_expansion_at_300_K_1e-6_per_K": 4.6, "mean_gruneisen_parameter_at_300_K": 0.31, "mean_frequency_by_third_of_the_modes_cm-1": {"lowest": 103, "middle": 292, "highest": 698}, "gruneisen_parameter_by_third_of_the_modes": {"lowest": 0.5, "middle": 0.1, "highest": 0.3}, "part_of_mean_expansion_by_third_of_the_modes_1e-6_per_K": {"lowest": 2.8, "middle": 0.8, "highest": 1.0}, "thermal_pressure_at_300_K_MPa_per_K": 0.65, "zero_point_swelling_percent_of_volume": 0.48, "volume_at_300_K_Å3_per_atom": 15.13, "density_at_300_K_g_per_cm3": 6.11, "static_bulk_modulus_GPa": 50, "bulk_modulus_at_0_K_GPa": 48, "bulk_modulus_at_300_K_GPa": 47, "heat_capacity_at_constant_pressure_at_300_K_J_per_K_mol_atoms": 18.8, "specific_heat_at_300_K_J_per_g_K": 0.338, "calculated_wavevectors": [{"at": "q = (1/4, 0, 1/4)", "percent_of_zone": 50.0, "modes_as_cm-1_and_gruneisen_parameter": [[33, 0.8], [38, 1.2], [48, 0.1], [51, 0.9], [54, 2.2], [60, 2.1], [62, -1.5], [70, -0.7], [73, 1.7], [74, 1.8], [87, -0.7], [88, -0.5], [95, 0.0], [97, 0.1], [104, 0.8], [107, 0.9], [123, 0.4], [126, 0.2], [130, 0.6], [132, 0.3], [136, 0.3], [140, 0.5], [150, 0.4], [151, 0.4], [156, 0.4], [158, 0.6], [161, 0.8], [165, 0.7], [187, -0.18], [190, -0.13], [194, 0.04], [196, 0.07], [204, 0.02], [208, 0.11], [224, -0.25], [234, -0.18], [258, -0.27], [263, -0.03], [271, 0.21], [272, 0.26], [279, 0.33], [280, 0.1], [285, 0.26], [286, 0.09], [312, 0.43], [317, 0.6], [343, 0.14], [348, 0.05], [360, 0.19], [361, 0.15], [374, 0.28], [378, 0.42], [381, 0.41], [387, 0.37], [390, 0.43], [392, 0.33], [396, 0.33], [402, 0.28], [429, 0.53], [431, 0.54], [503, 0.18], [504, 0.18], [530, 0.17], [531, 0.17], [535, 0.22], [547, 0.22], [753, 0.39], [756, 0.49], [757, 0.52], [765, 0.47], [768, 0.52], [778, 0.65], [780, 0.54], [788, 0.56], [811, 0.27], [811, 0.26], [836, 0.38], [850, 0.39], [853, 0.38], [859, 0.38], [888, 0.23], [889, 0.24], [895, 0.24], [905, 0.22]]}, {"at": "q = (1/4, 1/4, 1/4)", "percent_of_zone": 50.0, "modes_as_cm-1_and_gruneisen_parameter": [[39, -0.7], [44, -1.6], [50, 1.4], [51, 0.5], [54, 0.5], [59, -1.0], [66, 0.3], [68, 0.3], [74, 1.2], [75, -0.5], [83, 1.4], [87, 0.6], [94, 0.0], [96, 0.5], [101, 0.6], [104, 0.9], [124, 0.8], [128, 0.7], [133, 0.6], [136, 0.3], [139, 0.7], [142, 0.6], [143, 0.4], [148, 0.2], [155, 0.5], [157, 0.4], [164, 0.4], [166, 0.6], [181, -0.24], [184, -0.15], [190, 0.04], [193, 0.14], [200, -0.02], [203, 0.02], [227, -0.35], [249, -0.13], [259, -0.15], [263, 0.1], [267, 0.25], [272, 0.24], [278, 0.47], [286, 0.46], [297, 0.19], [298, -0.06], [303, 0.15], [316, 0.38], [330, 0.08], [337, 0.18], [362, 0.1], [370, 0.25], [375, 0.48], [377, 0.38], [383, 0.43], [388, 0.38], [396, 0.39], [398, 0.34], [401, 0.38], [406, 0.23], [414, 0.47], [418, 0.52], [505, 0.19], [506, 0.19], [529, 0.17], [529, 0.18], [539, 0.25], [547, 0.24], [754, 0.39], [757, 0.43], [760, 0.54], [761, 0.52], [764, 0.53], [777, 0.67], [794, 0.42], [802, 0.42], [808, 0.28], [810, 0.28], [823, 0.41], [834, 0.42], [848, 0.38], [854, 0.42], [891, 0.23], [894, 0.24], [896, 0.24], [903, 0.23]]}]}, "measured": ["Measured: volume 14.86 Å³/atom (diffraction)."], "structure": {"cell": {"a": 7.001, "c": 9.904}, "sites": [["Bi", "4f", "1/3", "2/3", 0.0265], ["Ge", "6h", 0.2915, 0.0745, 0.25], ["O", "6h", 0.0662, 0.7999, 0.25], ["O", "12i", 0.0787, 0.6507, 0.603]], "relaxed_in": "r²SCAN", "starting_structure": "a measured one from the Crystallography Open Database"}, "ground_state": {"method": "r²SCAN", "program": "dft", "energy_above_hull_meV_per_atom": 21, "magnetic_order": "none"}, "notes_on_the_results": {"notes": ["As a check, another set that samples the zone more coarsely (2 special wavevectors, in supercells of up to 112 atoms) gives a mean coefficient of 4.8 × 10⁻⁶/K and a mean Grüneisen parameter of 0.33, both at 300 K. Along an axis the two sets' coefficients differ by up to 0.6 × 10⁻⁶/K. Both sets were chosen by the learned potentials PET-OMAD and PET-MAD, which give 3.8 and 3.9 × 10⁻⁶/K for the mean coefficient at 300 K, on structures that the potentials relaxed and DFT didn't.", "In the coarser set of wavevectors, the Grüneisen parameters of the groups of modes differ by up to 0.04, and their mean frequencies by up to 1%.", "Modes with a negative Grüneisen parameter cancel 18% of what the rest adds to the mean coefficient. In the coarser set that share is 9%.", "In DFT the crystal has no imaginary mode at the wavevectors that were calculated for these numbers, near the volume that zero-point motion gives it. It is stable throughout the zone in the learned potentials PET-OMAD, PET-MAD and PET-OMat, on structures that the potentials relaxed and DFT didn't.", "A separate calculation of its harmonic spectrum, by frozen waves, found no imaginary mode at its own wavevectors.", "The remaining notes are on the crystal's structure and ground state.", "Without spin–orbit coupling, a wide gap in r²SCAN of an oxide of Bi is typically within about 10% of the measured edge of absorption."]}, "run_times": {"this_property": ["The learned potential PET-OMAD, relaxation, and quasi-harmonic phonons in supercells (28-atom unit cell): 5.3 min on 4 vCPUs (AMD EPYC).", "The learned potential PET-MAD, relaxation, and quasi-harmonic phonons in supercells (28-atom unit cell): 8.8 min on 4 vCPUs (AMD EPYC).", "The learned potential PET-OMat, relaxation, and quasi-harmonic phonons in supercells (28-atom unit cell): 5.4 min on 4 vCPUs (AMD EPYC).", "r²SCAN single point, 23 runs (28 atoms, 100 k-points): 18 to 27 s each on 4 vCPUs (AMD EPYC), summing to 8.3 min.", "r²SCAN single point, 507 runs: from 9 s (28 atoms, 100 k-points) to 2.1 min (112 atoms, 8 k-points) on 16 vCPUs, summing to 11 h.", "Together these used 184 vCPU-hours."]}}